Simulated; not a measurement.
{"formula": "BaPt4Zn9", "space_group": "I4/mcm", "property": "electric field gradients and quadrupole couplings", "method": {"name": "r²SCAN", "program": "dft", "known_error": "These runs use's own PAW data, which differ from the ground state's."}, "notes": ["The gradients are for atoms at rest. Vzz is the tensor's principal value of largest size. A coupling is the size of eQVzz/h, for the isotope's tabulated quadrupole moment Q (Stone, IAEA, INDC(NDS)-0833, 2021). A site's number counts its element's sites in the structure's order.", "Spin–orbit coupling is left out, which can move the gradients at and beside Pt. In our tests it moved some heavy elements' by next to nothing, and Bi's in Bi₂Se₃ by over half.", "We haven't compared a gradient at Pt with measurement, so the known error doesn't cover it."], "caution": "Some of these results are doubtful; see the notes after them.", "values": {"sites": {"Ba": {"Vzz_1e21_V_per_m2": 4.89, "asymmetry": 0.0, "isotope": "137Ba", "quadrupole_coupling_size_MHz": 27.9, "highest_NQR_line_MHz": 14.0}, "Pt": {"Vzz_1e21_V_per_m2": -8.49, "asymmetry": 0.77, "Vzz_axis": "at 37° to its shortest bond (to Zn)"}, "Zn1": {"Vzz_1e21_V_per_m2": 6.76, "asymmetry": 0.68, "isotope": "67Zn", "quadrupole_coupling_size_MHz": 19.9, "highest_NQR_line_MHz": 5.56}, "Zn2": {"Vzz_1e21_V_per_m2": -4.38, "asymmetry": 0.2, "isotope": "67Zn", "quadrupole_coupling_size_MHz": 12.9, "highest_NQR_line_MHz": 3.85}, "Zn3": {"Vzz_1e21_V_per_m2": -2.32, "asymmetry": 0.42, "isotope": "67Zn", "quadrupole_coupling_size_MHz": 6.84, "highest_NQR_line_MHz": 1.99}}}, "structure": {"cell": {"a": 8.64, "c": 12.358}, "sites": [["Ba", "4a", 0, 0, 0.25], ["Pt", "16l", 0.1737, 0.6737, 0.1172], ["Zn", "4d", 0, 0.5, 0], ["Zn", "16k", 0.0658, 0.1996, 0], ["Zn", "16l", 0.1231, 0.6231, 0.3174]], "relaxed_in": "r²SCAN", "starting_structure": "a guess, made by putting other elements into another crystal's structure, and relaxing or resizing it with learned potentials"}, "ground_state": {"method": "r²SCAN", "program": "dft", "energy_above_hull_meV_per_atom": 0, "magnetic_order": "none"}, "notes_on_the_results": {"notes": ["At Pt, a coarser mesh of k-points changes the gradient by 12%.", "By Löwdin's projections in the DFT code, Pt's d orbitals hold 9.35 electrons, and dxy + dx²−y² − (dxz + dyz)/2 − dz² is +0.04, with z along the axis of Vzz. These counts move charge from anions to cations, so they compare only between sites with like neighbours, and to about 0.03 electron. A positive imbalance makes Vzz more positive, but uneven p orbitals, which aren't counted, often outweigh it.", "The gradient at Pt is what is left of large parts that cancel.", "At Ba, Zn1, Zn2 and Zn3, a coarser mesh of k-points may change the gradient by up to a quarter, or by 0.04 × 10²¹ V/m² where it is small."]}, "run_times": {"this_property": ["r²SCAN single point with electric field gradients (28 atoms, 6×6×6 k-mesh): 54 s on 4 vCPUs (Intel Xeon).", "r²SCAN single point with electric field gradients on a coarser k-mesh as a check (28 atoms, 5×5×5 k-mesh): 59 s on 4 vCPUs (Intel Xeon).", "r²SCAN single point (28 atoms, 200 k-points): 28 s on 16 vCPUs (Intel Xeon).", "Together these used 15 vCPU-minutes."]}}